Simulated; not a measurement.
{"formula": "TiSnO3", "space_group": "P2_1/m", "property": "point defect", "of": {"defect": "F on O's site", "site": ["O", "2e", 0.8059, 0.25, 0.3269]}, "method": {"name": "r²SCAN+rVV10 supercell at one k-point, searched from several starting structures in PBEsol, corrected for its size, and set against HSE06's band edges", "program": "VASP 6.6.1, with our DFT code for the band edges and the permittivity, and pydefect 0.10.1 for the correction"}, "notes": ["The remaining notes are on the crystal's structure and ground state.", "The gap in r²SCAN+rVV10 is typically 20 to 30% too narrow, by our tests."], "caution": "Some of these results are doubtful; see the notes after them.", "structure": {"cell": {"a": 6.151, "b": 3.658, "c": 6.702, "beta": 111.4}, "sites": [["Ti", "2e", 0.0178, 0.25, 0.1936], ["Sn", "2e", 0.4196, 0.25, 0.7225], ["O", "2e", 0.0532, 0.25, 0.902], ["O", "2e", 0.3091, 0.25, 0.3865], ["O", "2e", 0.8059, 0.25, 0.3269]], "relaxed_in": "r²SCAN+rVV10", "starting_structure": "a calculated one from the Alexandria database"}, "values": {"host_band_gap_eV": 3.09, "stable_charges": [1, 0, -1], "transition_levels": [{"charges": "+1/0", "above_valence_band_eV": 2.18, "below_conduction_band_eV": 0.91}, {"charges": "0/-1", "above_valence_band_eV": 2.66, "below_conduction_band_eV": 0.42}], "formation_energy_with_fermi_level_at_valence_band_top_eV": {"+1": -1.38, "0": 0.8, "-1": 3.46}, "formation_energy_with_fermi_level_in_mid_gap_eV": 0.17, "growth_for_these_energies": {"favours_the_defect": "most", "chemical_potentials_from_elements_at_0_K_eV": {"F": -3.66, "O": -2.93}, "in_equilibrium_with": ["the phases into which the crystal would decompose, in its place", "solid SnO₂ from the Materials Project", "solid SnF₂ from the Materials Project"]}, "unpaired_electrons": {"+1": 0, "0": 1, "-1": 0}, "capture_of_a_carrier": {"charge_before": 0, "captures": "hole", "zero_phonon_line_eV": 2.18, "relaxation_energy_eV": 0.59, "mean_phonon_energy_meV": 75, "huang_rhys_factor": 7.8, "classical_barrier_to_nonradiative_capture_eV": 1.07, "emission_peak_if_radiative_eV": 1.59, "emission_width_at_300_K_eV": 0.52}}, "ground_state": {"method": "r²SCAN+rVV10", "program": "our DFT code", "energy_above_hull_meV_per_atom": 68, "magnetic_order": "none"}, "notes_on_the_results": {"notes": ["Charges from +1 to −1 were calculated, in a supercell of 60 atoms whose images lie 9.6 Å apart. There, at one mean-value k-point, away from Γ, VASP relaxed eleven defect structures with PBEsol, and then, with r²SCAN+rVV10, the best at each charge that the defect held. A relaxation stops, often at its first step in the second functional, once it is predicted to gain under 4 meV more in the first or 8 meV in the second, and that gain is counted. One that runs out of steps may have up to 50 meV left. The size correction (after Kumagai and Oba) uses a static permittivity of 11 to 38 by axis. Of three sites it is on the one that is lowest at a charge of +1, by 0.50 and 0.65 eV in PBEsol. Its other charges were started only there, and on another site its levels may differ.", "Aligned by the mean electrostatic potential, HSE06's valence-band top lies 0.28 eV below r²SCAN+rVV10's, and its conduction-band bottom 0.60 eV above r²SCAN+rVV10's, whose gap is 2.20 eV with the supercell's settings. These values leave out spin–orbit coupling, which hardly changes the ground state's gap. Unless it is said below, a deep level stays put while those edges move, so its depth changes by that edge's shift.", "At a charge of +1, it has 1 Ti at 1.91 Å, where O had 1 Ti at 1.83 Å. At a charge of 0, with one unpaired electron and 54% of the atoms' spin on one Ti, it has 1 Ti at 1.96 Å, where O had 1 Ti at 1.83 Å. At a charge of −1, it has 1 Ti at 1.99 Å, where O had 1 Ti at 1.83 Å.", "These energies put the crystal 68 meV per atom above its competing phases of other formulas, so it is taken as level with them, which narrows the chemical potentials' range or fixes them.", "At a charge of 0 the defect can capture a hole from the valence-band top, which frees 2.18 eV. The atoms then move, by 1.6 amu^½ Å in mass-weighted distance, and give 0.59 eV to phonons, so the emission peaks at 1.59 eV. Of that relaxation, 0.24 eV is the correction for the cell's size, mostly for the ions' polarisation beyond it. The motion and its forces are only those within the cell. By the forces that set off that motion, the phonons' mean energy is 75 meV, and so the Huang–Rhys factor is 7.8. That makes the band 0.50 eV wide at half its height in the cold, and 0.52 eV at 300 K. The two states' parabolas cross 1.1 eV up, which is the classical barrier to capture without light. Any error in HSE06's gap passes into these energies. Stiff modes rule the phonons' mean energy, so the Huang–Rhys factor is a lower bound. The hole is taken from its band's edge, though by this method it first traps itself in this crystal, by perhaps 0.30 eV, which would lower the zero-phonon line by as much. In our tests in GaN, this method's emission peaks were 0.15 to 0.9 eV too low.", "F₂ and O₂ are taken as no richer than at 1000 K and 1 bar, and all else is at 0 K. With the Fermi level less than 1.38 eV above the valence-band top its energy is below zero, so it would form until it had pushed the Fermi level back. No growth is in equilibrium with so unstable a crystal. Its own atoms' chemical potentials are on average 0.07 eV higher than those that are used, and one element's may be many times that, which would shift the formation energies, but not the levels.", "The level (0/−1) lies inside r²SCAN's own conduction band, and would leave the gap if it moved with that edge to HSE06's. By this method, the last electron at a charge of −1 is bound hardly more deeply, if at all, than one that traps itself in the perfect crystal, which gains 0.47 eV with its self-interaction avoided. So it may belong or pass to the host, and that charge may not be stable. Only the nearest neighbours are listed, so longer bonds may be left out. In such a compound of Ti, HSE06's gap may be too wide as well as too narrow, and the levels' depths err with it. The edges' error also passes into the formation energies of charged states, and of those with a shallow or localised carrier.", "The remaining notes are on the crystal's structure and ground state.", "Another structure of this formula, one from the Materials Project in space group R-3, lies 41 meV per atom below the crystal."], "on_the_method": {"known_error": "Twenty donors' levels were 0.15 eV from measured ones on average, but the seven deeper than 0.1 eV were 0.4 off and the worst 1.4; formation energies were 0.5 eV off for Schottky and Frenkel pairs, nearly all in halides, and a like calculation of neutral oxygen vacancies was 0.8 eV off."}}, "run_times": {"this_property": ["Our DFT code, r²SCAN single point, 2 runs (10 atoms): 5 s (80 k-points) and 7 s (270 k-points) on 4 vCPUs (AMD EPYC).", "Our DFT code, r²SCAN single point with band energies, 2 runs (10 atoms, 80 k-points): 5 s (bands at 19 k-points) and 9 s (bands at 138 k-points) on 4 vCPUs (AMD EPYC).", "Our DFT code, HSE06 single point with band energies (10 atoms, 80 k-points, bands at 5 k-points): 61 s on 16 vCPUs (AMD EPYC).", "Our DFT code, r²SCAN single point with band energies (10 atoms, 128 k-points, bands at 4 k-points): 8 s on 4 vCPUs (AMD EPYC).", "Our DFT code, r²SCAN DFPT Γ-point phonons, permittivity and Born charges with their ground state (10 atoms, 96 k-points, further k-points of its own for the field's response): 33 s on 16 vCPUs (Intel Xeon).", "pydefect, finite-size charge corrections, 13 runs: 2 to 3 s each on 4 vCPUs (AMD EPYC), summing to 28 s.", "Its runs, timed or not, include those on the perfect crystal, and any on an element, but not those behind its hull of competing phases."]}}